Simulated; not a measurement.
{"material": "Bi(0001) on BeAl₂O₄(100) (olivine structure)", "family": "metal films on oxides and halides", "design": {"metal": "Bi(0001)", "substrate": "BeAl2O4(100)"}, "interface": "Bi(0001) on BeAl₂O₄(100) (olivine structure)", "metal_structure": "α-arsenic", "model": "A clean film on a clean face, at 0 K. It is strained to a common cell with at least six of its atoms to a layer, and never to a smaller one or a multiple of that, even where the two lattices match, so it usually meets the face at many different sites. The work of adhesion is the work to part them, or twice the metal's surface energy if that is less. The contact angle follows from it by the Young–Dupré equation.", "method": "r²SCAN+rVV10 with PAW at 450 eV, in the DFT code. The learned potential PET-MAD searched for the face's reconstruction and the film's placing, and DFT relaxed the lowest that it found, with the ceramic's lower half held and the film's outer layers rigid. There is no dipole correction. Each material's crystal and surface energy, and an insulator's band edges, were calculated once beforehand, and aren't among this design's timed runs.", "check_against_measurements": {"summary": "The work of adhesion was compared with published wetting, mostly read at second hand (Harding 1970, Ogino 1973, Li 1992, Gladkikh 2015, and others). Nearly all is of liquid drops, whose works were divided by 0.78, the median ratio of the liquids' measured tensions to the calculated surface energies. On 46 pairs, changes were 0.73 J/m² off, against 0.84 for predicting none, but changes of substrate alone were no better than predicting none, and Fe, Co and Ni on silica came out about 1 J/m² too low. So the least change is supported only for a change of metal. A single contact angle, fitted to all pairs, does better, at 0.60. Pairs that reacted in the laboratory were left out, though some are allowed here, such as Ti on MgO. The angle was not scored, and the height and the barrier are unchecked. Three pairs that were found later, on Y₂O₃ and BaTiO₃, were missed by 0.4 to 0.6 J/m², and leave those figures nearly as they are. Only 16 of the listed crystals were compared, so the rest are unchecked, as are films of Sb, Bi and compounds.", "properties": {"work of adhesion": {"bar": "missed, with an error in a change of 0.73 J/m² where at most 0.45 was allowed, and 73% of signs right where 80% were needed", "least_change_taken_as_resolved": "0.8 J/m²"}}, "failed": {"a work of adhesion's change between two substrates": "an error in a change of 0.68 J/m², against a bar of 0.45 and 0.60 for predicting no change"}}, "known_limit": "The work to part is the strained film's, while the metal's surface energy is the unstrained one. The contact angle, the cap on the work of adhesion and any interface energy therefore mix the two, and may be biased where the strain changes the film's area by over 5%, as it does in this cell. The size of that bias wasn't calculated.", "warnings": ["There is no spin–orbit coupling, which weakens the bonds of metallic bismuth, and lowers the conduction edge of a compound of lead or bismuth."], "work_of_adhesion_J_per_m2": 0.57, "work_to_part_J_per_m2": 0.57, "work_to_part_before_sides_relax_J_per_m2": 0.81, "work_to_part_by_PET_MAD_J_per_m2": 0.33, "given_back_as_sides_relax_J_per_m2": {"film": 0.1, "ceramic": 0.13}, "contact_angle_degrees": 32, "metal_surface_energy_J_per_m2": 0.31, "ceramic_surface_energy_mean_of_both_faces_J_per_m2": 2.44, "first_layer_above_highest_ceramic_atom_angstrom": 2.39, "first_layer_to_nearest_ceramic_atom": {"Bi–Al": {"least_angstrom": 2.82, "mean_angstrom": 3.24, "film_atoms": 6, "film_atoms_near_the_least": 4, "near_means_within_angstrom": 0.35}, "Bi–O": {"least_angstrom": 2.79, "mean_angstrom": 3.04, "film_atoms": 6, "film_atoms_near_the_least": 3, "near_means_within_angstrom": 0.35}, "Bi–Be": {"least_angstrom": 3.27, "mean_angstrom": 3.85, "film_atoms": 6, "film_atoms_near_the_least": 2, "near_means_within_angstrom": 0.35}}, "in_the_top_angstrom_of_a_cell_of_the_bare_face": "4 O, 1 Al and 1 Be", "area_angstrom2": 96.5, "film_principal_strains": [-0.0233, -0.0696], "angle_as_laid_between_film_shortest_in_plane_bond_and_face_shortest_repeat_degrees": 0.0, "k_mesh": [6, 1, 1], "electron_barrier_with_HSE06_edges_eV": 5.17, "ceramic_HSE06_gap_on_its_mesh_eV": 8.39, "barrier_range_over_the_middle_atoms_eV": 0.84, "barrier_definition": "The bulk's HSE06 conduction edge, lined up on the electrostatic potential at the slab's middle atoms, less the slab's r²SCAN+rVV10 Fermi level. The range is the span of those atoms' line-ups. That span is between single sites of a thin, relaxed slab, and isn't the mean's error. In 173 test designs the innermost atoms alone moved the mean by at most about 0.25 eV.", "bulk_HSE06_and_r2SCAN_edges_seconds_on_16_CPUs": 66, "crystals": ["BeAl₂O₄ is indexed in Pnma, with a = 9.386 Å, b = 5.464 Å, c = 4.415 Å, as DFT relaxed it. It started from the Crystallography Open Database's entry 9005861, which PET-MAD relaxed first.", "Bi is indexed in R-3m, with a = 4.521 Å, c = 12.034 Å, as DFT relaxed it. It started from the Crystallography Open Database's entry 9009658, which PET-MAD relaxed first."], "structure_relaxed_by_PET_MAD": {"cell_angstrom": [[0.0, 4.415, 0.0], [-21.856, 0.0, 0.0], [0.0, 0.0, 31.941]], "elements": ["Al", "Al", "Al", "Al", "O", "O", "O", "O", "O", "O", "O", "O", "Be", "Be", "Be", "Be", "O", "O", "O", "O", "O", "O", "O", "O", "Al", "Al", "Al", "Al", "Al", "Al", "Al", "Al", "O", "O", "O", "O", "O", "O", "O", "O", "Be", "Be", "Be", "Be", "O", "O", "O", "O", "O", "O", "O", "O", "Al", "Al", "Al", "Al", "Al", "Al", "Al", "Al", "O", "O", "O", "O", "O", "O", "O", "O", "Be", "Be", "Be", "Be", "O", "O", "O", "O", "O", "O", "O", "O", "Al", "Al", "Al", "Al", "Al", "Al", "Al", "Al", "O", "O", "O", "O", "O", "O", "O", "O", "Be", "Be", "Be", "Be", "O", "O", "O", "O", "O", "O", "O", "O", "Al", "Al", "Al", "Al", "Bi", "Bi", "Bi", "Bi", "Bi", "Bi", "Bi", "Bi", "Bi", "Bi", "Bi", "Bi", "Bi", "Bi", "Bi", "Bi", "Bi", "Bi", "Bi", "Bi", "Bi", "Bi", "Bi", "Bi", "Bi", "Bi", "Bi", "Bi", "Bi", "Bi", "Bi", "Bi", "Bi", "Bi", "Bi", "Bi"], "positions_angstrom": [[-4.1, 4.145, 5.519], [-9.564, 4.145, 5.519], [-15.027, 4.145, 5.519], [-20.491, 4.145, 5.519], [-0.084, 3.33, 5.5], [-5.548, 3.33, 5.5], [-11.012, 3.33, 5.5], [-16.476, 3.33, 5.5], [-2.651, 3.331, 5.5], [-8.115, 3.331, 5.5], [-13.579, 3.331, 5.5], [-19.043, 3.331, 5.5], [-1.367, 4.084, 6.069], [-6.831, 4.084, 6.069], [-12.295, 4.084, 6.069], [-17.759, 4.084, 6.069], [-1.367, 1.17, 6.333], [-6.831, 1.17, 6.333], [-12.295, 1.17, 6.333], [-17.759, 1.17, 6.333], [-4.099, 1.15, 6.449], [-9.563, 1.15, 6.449], [-15.027, 1.15, 6.449], [-20.491, 1.15, 6.449], [-0.07, 2.179, 7.04], [-5.534, 2.179, 7.04], [-10.998, 2.179, 7.04], [-16.462, 2.179, 7.04], [-2.664, 2.179, 7.04], [-8.128, 2.179, 7.04], [-13.592, 2.179, 7.04], [-19.056, 2.179, 7.04], [-1.367, 3.322, 7.7], [-6.831, 3.322, 7.7], [-12.295, 3.322, 7.7], [-17.759, 3.322, 7.7], [-4.099, 3.178, 7.851], [-9.563, 3.178, 7.851], [-15.027, 3.178, 7.851], [-20.491, 3.178, 7.851], [-4.099, 0.302, 8.078], [-9.563, 0.302, 8.078], [-15.027, 0.302, 8.078], [-20.491, 0.302, 8.078], [-5.369, 1.089, 8.639], [-10.833, 1.089, 8.639], [-16.297, 1.089, 8.639], [-21.76, 1.089, 8.639], [-2.829, 1.089, 8.64], [-8.293, 1.089, 8.64], [-13.757, 1.089, 8.64], [-19.221, 1.089, 8.64], [-1.366, 0.024, 9.202], [-6.83, 0.024, 9.202], [-12.294, 0.024, 9.202], [-17.758, 0.024, 9.202], [-4.102, 2.245, 9.656], [-9.558, 2.231, 9.661], [-15.024, 2.23, 9.668], [-20.49, 2.232, 9.657], [-0.098, 3.294, 10.202], [-5.547, 3.304, 10.205], [-11.026, 3.284, 10.21], [-16.481, 3.288, 10.221], [-2.643, 3.303, 10.209], [-8.098, 3.294, 10.197], [-13.574, 3.286, 10.219], [-19.032, 3.285, 10.213], [-1.374, 2.512, 10.798], [-6.824, 2.516, 10.8], [-12.296, 2.496, 10.815], [-17.755, 2.498, 10.819], [-1.369, 0.964, 10.952], [-6.822, 0.965, 10.939], [-12.302, 0.944, 10.951], [-17.754, 0.944, 10.95], [-4.094, 1.158, 11.166], [-9.555, 1.117, 11.133], [-15.024, 1.134, 11.178], [-20.502, 1.124, 11.141], [-21.806, 4.405, 11.781], [-5.416, 4.431, 11.802], [-10.868, 4.388, 11.797], [-16.345, 4.401, 11.816], [-2.785, 4.427, 11.803], [-8.246, 4.408, 11.79], [-13.703, 4.398, 11.81], [-19.178, 4.392, 11.799], [-1.37, 3.37, 12.388], [-6.823, 3.365, 12.366], [-12.298, 3.333, 12.409], [-17.758, 3.33, 12.408], [-4.098, 3.447, 12.543], [-9.548, 3.39, 12.521], [-15.025, 3.42, 12.565], [-20.508, 3.399, 12.526], [-4.106, 1.931, 12.725], [-9.555, 1.877, 12.733], [-15.026, 1.899, 12.746], [-20.485, 1.884, 12.728], [-5.412, 1.205, 13.345], [-10.852, 1.117, 13.284], [-16.326, 1.16, 13.36], [-21.8, 1.161, 13.341], [-2.792, 1.206, 13.361], [-8.248, 1.151, 13.323], [-13.722, 1.168, 13.376], [-19.2, 1.126, 13.285], [-1.354, 2.088, 13.529], [-6.855, 2.088, 13.513], [-12.254, 2.024, 13.538], [-17.786, 2.019, 13.54], [-18.344, 2.14, 16.322], [-14.852, -0.01, 15.754], [-11.328, 2.306, 16.254], [-7.363, -0.639, 15.962], [-4.033, 1.738, 16.027], [-22.07, -0.385, 15.695], [-19.824, -0.115, 17.677], [-15.754, 2.157, 17.719], [-12.608, 0.09, 17.814], [-8.714, 1.621, 17.522], [-5.046, -0.456, 17.869], [-23.254, 1.768, 17.46], [-20.776, 2.099, 20.817], [-17.134, -0.109, 20.817], [-13.491, 2.099, 20.817], [-9.848, -0.109, 20.817], [-6.206, 2.099, 20.817], [-2.563, -0.109, 20.817], [-18.348, 2.099, 22.43], [-14.705, -0.109, 22.43], [-11.062, 2.099, 22.43], [-7.42, -0.109, 22.43], [-3.777, 2.099, 22.43], [-21.99, -0.109, 22.43], [-19.562, -0.109, 24.828], [-15.919, 2.099, 24.828], [-12.277, -0.109, 24.828], [-8.634, 2.099, 24.828], [-4.991, -0.109, 24.828], [-23.205, 2.099, 24.828], [-20.776, 2.099, 26.441], [-17.134, -0.109, 26.441], [-13.491, 2.099, 26.441], [-9.848, -0.109, 26.441], [-6.206, 2.099, 26.441], [-2.563, -0.109, 26.441]]}, "structure_relaxed_by_DFT": {"cell_angstrom": [[0.0, 4.415, 0.0], [-21.856, 0.0, 0.0], [0.0, 0.0, 31.941]], "elements": ["Al", "Al", "Al", "Al", "O", "O", "O", "O", "O", "O", "O", "O", "Be", "Be", "Be", "Be", "O", "O", "O", "O", "O", "O", "O", "O", "Al", "Al", "Al", "Al", "Al", "Al", "Al", "Al", "O", "O", "O", "O", "O", "O", "O", "O", "Be", "Be", "Be", "Be", "O", "O", "O", "O", "O", "O", "O", "O", "Al", "Al", "Al", "Al", "Al", "Al", "Al", "Al", "O", "O", "O", "O", "O", "O", "O", "O", "Be", "Be", "Be", "Be", "O", "O", "O", "O", "O", "O", "O", "O", "Al", "Al", "Al", "Al", "Al", "Al", "Al", "Al", "O", "O", "O", "O", "O", "O", "O", "O", "Be", "Be", "Be", "Be", "O", "O", "O", "O", "O", "O", "O", "O", "Al", "Al", "Al", "Al", "Bi", "Bi", "Bi", "Bi", "Bi", "Bi", "Bi", "Bi", "Bi", "Bi", "Bi", "Bi", "Bi", "Bi", "Bi", "Bi", "Bi", "Bi", "Bi", "Bi", "Bi", "Bi", "Bi", "Bi", "Bi", "Bi", "Bi", "Bi", "Bi", "Bi", "Bi", "Bi", "Bi", "Bi", "Bi", "Bi"], "positions_angstrom": [[-4.1, 4.145, 5.519], [-9.564, 4.145, 5.519], [-15.027, 4.145, 5.519], [-20.491, 4.145, 5.519], [-0.084, 3.33, 5.5], [-5.548, 3.33, 5.5], [-11.012, 3.33, 5.5], [-16.476, 3.33, 5.5], [-2.651, 3.331, 5.5], [-8.115, 3.331, 5.5], [-13.579, 3.331, 5.5], [-19.043, 3.331, 5.5], [-1.367, 4.084, 6.069], [-6.831, 4.084, 6.069], [-12.295, 4.084, 6.069], [-17.759, 4.084, 6.069], [-1.367, 1.17, 6.333], [-6.831, 1.17, 6.333], [-12.295, 1.17, 6.333], [-17.759, 1.17, 6.333], [-4.099, 1.15, 6.449], [-9.563, 1.15, 6.449], [-15.027, 1.15, 6.449], [-20.491, 1.15, 6.449], [-0.07, 2.179, 7.04], [-5.534, 2.179, 7.04], [-10.998, 2.179, 7.04], [-16.462, 2.179, 7.04], [-2.664, 2.179, 7.04], [-8.128, 2.179, 7.04], [-13.592, 2.179, 7.04], [-19.056, 2.179, 7.04], [-1.367, 3.322, 7.7], [-6.831, 3.322, 7.7], [-12.295, 3.322, 7.7], [-17.759, 3.322, 7.7], [-4.099, 3.178, 7.851], [-9.563, 3.178, 7.851], [-15.027, 3.178, 7.851], [-20.491, 3.178, 7.851], [-4.099, 0.302, 8.078], [-9.563, 0.302, 8.078], [-15.027, 0.302, 8.078], [-20.491, 0.302, 8.078], [-5.369, 1.089, 8.639], [-10.833, 1.089, 8.639], [-16.297, 1.089, 8.639], [-21.76, 1.089, 8.639], [-2.829, 1.089, 8.64], [-8.293, 1.089, 8.64], [-13.757, 1.089, 8.64], [-19.221, 1.089, 8.64], [-1.366, 0.024, 9.202], [-6.83, 0.024, 9.202], [-12.294, 0.024, 9.202], [-17.758, 0.024, 9.202], [-4.103, 2.241, 9.642], [-9.557, 2.23, 9.648], [-15.024, 2.23, 9.652], [-20.488, 2.232, 9.644], [-0.095, 3.293, 10.202], [-5.546, 3.3, 10.205], [-11.026, 3.282, 10.211], [-16.473, 3.287, 10.226], [-2.643, 3.3, 10.208], [-8.098, 3.292, 10.198], [-13.577, 3.286, 10.224], [-19.026, 3.285, 10.215], [-1.373, 2.508, 10.778], [-6.823, 2.508, 10.789], [-12.295, 2.494, 10.805], [-17.752, 2.496, 10.808], [-1.369, 0.965, 10.954], [-6.823, 0.96, 10.943], [-12.302, 0.944, 10.954], [-17.749, 0.946, 10.954], [-4.095, 1.149, 11.164], [-9.553, 1.115, 11.138], [-15.021, 1.136, 11.185], [-20.496, 1.123, 11.14], [-21.804, 4.4, 11.769], [-5.417, 4.416, 11.793], [-10.867, 4.382, 11.793], [-16.346, 4.398, 11.805], [-2.787, 4.414, 11.793], [-8.242, 4.398, 11.782], [-13.698, 4.395, 11.798], [-19.175, 4.39, 11.798], [-1.369, 3.368, 12.38], [-6.822, 3.351, 12.36], [-12.298, 3.331, 12.404], [-17.752, 3.334, 12.408], [-4.097, 3.43, 12.535], [-9.546, 3.386, 12.515], [-15.021, 3.422, 12.575], [-20.505, 3.4, 12.523], [-4.106, 1.913, 12.711], [-9.554, 1.872, 12.716], [-15.024, 1.897, 12.732], [-20.481, 1.884, 12.706], [-5.409, 1.182, 13.333], [-10.852, 1.114, 13.278], [-16.326, 1.161, 13.36], [-21.796, 1.159, 13.32], [-2.792, 1.185, 13.345], [-8.245, 1.145, 13.32], [-13.718, 1.169, 13.375], [-19.198, 1.127, 13.28], [-1.357, 2.064, 13.486], [-6.844, 2.072, 13.502], [-12.247, 2.023, 13.53], [-17.787, 2.019, 13.53], [-18.358, 2.196, 16.284], [-14.88, -0.104, 15.564], [-11.321, 2.313, 16.202], [-7.426, -0.537, 15.844], [-4.037, 1.953, 15.983], [-22.068, -0.401, 15.661], [-19.841, -0.059, 17.665], [-15.729, 2.074, 17.614], [-12.685, 0.078, 17.714], [-8.688, 1.704, 17.509], [-5.11, -0.256, 17.782], [-23.27, 1.775, 17.456], [-20.8, 2.062, 20.415], [-17.157, -0.146, 20.415], [-13.515, 2.062, 20.415], [-9.872, -0.146, 20.415], [-6.229, 2.062, 20.415], [-2.587, -0.146, 20.415], [-18.371, 2.062, 22.028], [-14.729, -0.146, 22.028], [-11.086, 2.062, 22.028], [-7.443, -0.146, 22.028], [-3.801, 2.062, 22.028], [-22.014, -0.146, 22.028], [-19.586, -0.146, 24.426], [-15.943, 2.062, 24.426], [-12.3, -0.146, 24.426], [-8.658, 2.062, 24.426], [-5.015, -0.146, 24.426], [-23.228, 2.062, 24.426], [-20.8, 2.062, 26.039], [-17.157, -0.146, 26.039], [-13.515, 2.062, 26.039], [-9.872, -0.146, 26.039], [-6.229, 2.062, 26.039], [-2.587, -0.146, 26.039]]}, "run_times": ["search of a film's placings with PET-MAD (148 atoms): 167 s on 16 vCPUs (AMD EPYC).", "r²SCAN+rVV10 relaxation of a slab, 5 runs (36 to 148 atoms): 52 to 381 s each on 16 vCPUs (AMD EPYC, Intel Xeon).", "r²SCAN+rVV10 levels of a slab (148 atoms): 60 s on 16 vCPUs (AMD EPYC)."]}